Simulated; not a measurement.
{"formula": "RbIO3", "space_group": "R3m", "property": "Raman spectrum", "method": {"name": "harmonic modes at Γ, from force constants, Born charges and Raman tensors by perturbation theory in r²SCAN, with Placzek's formula for a powder's areas at 532 nm and 300 K, off resonance", "program": "The DFT code, with our own scripts for the modes, their symmetries and their areas", "known_error": "In our tests on 40 insulators, half of 110 measured Raman lines were met within 1.4%, and nine in ten within 7%; the line of largest area was the one that is measured strongest in 8 of 10 crystals (whose spectra we took from memory), and no efficiency was set against a measured one."}, "notes": ["Strongest means of largest area. Widths aren't calculated, and a narrow line may stand taller.", "Only a few kinds of bond are examined in naming a mode's motion, so it may also stretch others.", "Stability away from Γ wasn't calculated.", "The values leave out spin–orbit coupling.", "The remaining notes are on the crystal's structure and ground state.", "The gap in r²SCAN is typically 20 to 30% too narrow, by our tests.", "With spin–orbit coupling a gap in r²SCAN is usually too narrow, so it needn't be nearer the real one than the gap without."], "caution": "Some of these results are doubtful; see the notes after them.", "values": {"lines_allowed_by_symmetry": 7, "strongest_line_cm-1": 754, "strongest_line_percent_of_area": 47, "strongest_line_efficiency_1e-9_per_cm_per_sr": 1100, "total_efficiency_1e-9_per_cm_per_sr": 2400, "lines": [{"frequency_cm-1": 78, "symmetry": "A1", "area_percent_of_strongest": "<1", "kinetic_energy_and_motion": "Rb 67%, I 23%"}, {"frequency_cm-1": 79, "symmetry": "E", "area_percent_of_strongest": "<1", "kinetic_energy_and_motion": "Rb 67%, I 21%"}, {"frequency_cm-1": 160, "symmetry": "E", "area_percent_of_strongest": 4, "kinetic_energy_and_motion": "O 92%; turns IO₃ groups"}, {"frequency_cm-1": 295, "symmetry": "E", "area_percent_of_strongest": 5, "kinetic_energy_and_motion": "O 91%; bends IO₃ groups"}, {"frequency_cm-1": 336, "symmetry": "A1", "area_percent_of_strongest": 2, "kinetic_energy_and_motion": "O 80%, I 20%; bends IO₃ groups"}, {"frequency_cm-1": 721, "symmetry": "E", "area_percent_of_strongest": 100, "kinetic_energy_and_motion": "O 87%; stretches I–O antisymmetrically"}, {"frequency_cm-1": 754, "symmetry": "A1", "area_percent_of_strongest": 100, "kinetic_energy_and_motion": "O 92%; stretches I–O symmetrically"}], "optical_modes_by_where_symmetry_allows_them": {"Raman and infrared": "3A1 + 4E", "neither Raman nor infrared": "A2"}, "mean_electronic_permittivity": 3.31}, "structure": {"cell": {"a": 6.404, "c": 7.915}, "sites": [["Rb", "3a", 0, 0, 0], ["I", "3a", 0, 0, 0.4878], ["O", "9b", 0.1445, 0.8555, 0.3796]], "relaxed_in": "r²SCAN", "starting_structure": "a calculated one from the Materials Project"}, "ground_state": {"method": "r²SCAN", "program": "dft", "energy_above_hull_meV_per_atom": 0, "magnetic_order": "none"}, "notes_on_the_results": {"notes": ["The line at 721 cm⁻¹ is 100% as strong as the strongest, so a small error could make them change places.", "In the vibration at 754 cm⁻¹, with the largest move of an atom taken as 0.1 Å, the first-order changes of length include +0.11 Å for I–O (1.82 Å long) and −0.03 to 0.00 Å for Rb–O (3.09 to 3.40 Å long, and changing most at 3.09).", "Polar modes are given at their transverse frequencies, with only the Raman area that is scattered within about 15 cm⁻¹ of those. Their longitudinal and oblique waves scatter at other frequencies, up to 807 cm⁻¹, and are left out of the lines, the total and the shares."]}, "run_times": {"this_property": ["r²SCAN DFPT Γ-point phonons, permittivity and Born charges with their ground state (5 atoms, 108 k-points, further k-points of its own for the field's response): 21 s on 4 vCPUs (AMD EPYC).", "r²SCAN DFPT Raman tensors and χ⁽²⁾ with their ground state (5 atoms, 4×4×4 k-mesh, 8×8×8 k-mesh for the density and further k-points of its own for the field's response): 33 s on 16 vCPUs (Intel Xeon).", "Together these used 10 vCPU-minutes."]}}